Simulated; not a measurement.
{"formula": "Ge2AsS2", "space_group": "C2/m", "property": "band gap", "method": {"name": "HSE06, without phonons or spin–orbit coupling", "program": "dft", "known_error": "In our tests HSE06 closed several narrow gaps, of up to 0.3 eV, and an optical one of 0.75 eV. A zero can also be false where the real crystal has a lower symmetry."}, "notes": ["The calculation keeps the crystal's symmetry, so it could miss a gap that needs orbitals or charges to order, or atoms to pair."], "caution": "The crystal's structure or ground state is in some doubt; see the notes after the results.", "structure": {"cell": {"a": 19.172, "b": 3.482, "c": 7.141, "beta": 97.17}, "sites": [["Ge", "4i", 0.1053, 0, 0.3783], ["Ge", "4i", 0.3371, 0, 0.0869], ["As", "4i", 0.2378, 0, 0.3831], ["S", "4i", 0.0969, 0, 0.759], ["S", "4i", 0.4273, 0, 0.8272]], "relaxed_in": "r²SCAN+rVV10", "starting_structure": "a calculated one from the Alexandria database"}, "values": {"band_gap_eV": 0.0}, "ground_state": {"method": "r²SCAN+rVV10", "program": "dft", "energy_above_hull_meV_per_atom": 197, "band_gap_eV": 0.0, "magnetic_order": "none"}, "notes_on_the_results": {"notes": ["The remaining notes are on the crystal's structure and ground state.", "Started from a learned potential's guess instead, DFT relaxes the crystal into another form, with space group C2/m and 22.35 Å³ per atom, which is 44 meV per atom lower, and which the energy above the hull doesn't count."]}, "run_times": {"this_property": ["HSE06 single point with band energies (10 atoms, 80 k-points, bands at 7 k-points): 2.7 min on 16 vCPUs (AMD EPYC)."]}}